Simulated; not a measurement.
{"formula": "MgWTe3O12", "space_group": "P2", "property": "large polarons", "method": {"name": "r²SCAN, by Fröhlich's model and Feynman's solution of it, from the band masses, the Born charges and the vibrations at Γ", "program": "dft", "known_error": "In our tests on six simple semiconductors and halides, the electrons' coupling lay within 20% of the value that follows from measurements in five (listed by Devreese, arXiv:cond-mat/0004497) and was half of it in CuCl (whose measured phonon we took from memory), and holes, edges of d or f bands and compounds of Pb, Bi or Po weren't tested."}, "notes": ["Spin–orbit coupling is left out. Where an edge is made of the levels of W or Te, other than s levels, it can change that carrier's mass severalfold, and the other values change with the mass.", "Masses are in electron masses, at the polar phonons' energy from each band edge, and α is the Fröhlich coupling. The model leaves out short-range forces, which can trap a carrier whatever its α.", "Here k is in the reciprocal vectors of the cell that is given.", "The remaining notes are on the crystal's structure and ground state.", "The gap in r²SCAN is typically 20 to 30% too narrow, by our tests."], "caution": "Some of these results are doubtful; see the notes after them.", "structure": {"cell": {"a": 5.155, "b": 8.634, "c": 5.193, "beta": 92.36}, "sites": [["Mg", "1a", 0, -0.0049, 0], ["W", "1c", 0.5, 0.6981, 0], ["Te", "1a", 0, 0.3967, 0], ["Te", "1b", 0, 0.2139, 0.5], ["Te", "1d", 0.5, 0.8968, 0.5], ["O", "2e", 0.1889, 0.3797, 0.6889], ["O", "2e", 0.1889, 0.0603, 0.6823], ["O", "2e", 0.2059, 0.2313, 0.1878], ["O", "2e", 0.2538, 0.5462, 0.1042], ["O", "2e", 0.2803, 0.8558, 0.1512], ["O", "2e", 0.3141, 0.731, 0.6826]], "relaxed_in": "r²SCAN", "starting_structure": "a calculated one from the Materials Project"}, "values": {"electron_frohlich_coupling": null, "electron_polaron_binding_meV": null, "electron_polaron_mass_m_e": null, "hole_frohlich_coupling": null, "hole_polaron_binding_meV": null, "hole_polaron_mass_m_e": null, "mean_longitudinal_polar_phonon_meV": null}, "ground_state": {"method": "r²SCAN", "program": "dft", "energy_above_hull_meV_per_atom": 123, "magnetic_order": "none"}, "notes_on_the_results": {"notes": ["A vibration at Γ is imaginary, at 145i cm⁻¹, so the crystal would distort. That vibration's kinetic energy is 66% O, 20% W and 14% Te.", "ε∞ is 4.43. What follows is for the undistorted crystal, and leaves out any vibration that stays imaginary with the long wave's own field. By the others, 1/ε∞ − 1/ε₀, as a mean over directions, is 0.193. The longitudinal polar modes that screen most lie between 22 and 96 meV. One mean stands for them only roughly. Of all this, only ε∞ counts as a value.", "Electrons, at Γ: the conductivity mass is 0.91, and α uses ⟨√m⟩² = 0.93. Summed over the polar modes, α is 3.10, and with a mean phonon of 56 meV the length √(ħ/2mω) is 8.6 Å. The polaron is bound by 181 meV, and its mass is 1.8. None of these numbers for the electrons counts as a value, since the crystal would distort.", "Holes, at a point near k = (0.14, 0.5, 0.23): the conductivity mass is 2.4, and α uses ⟨√m⟩² = 2.6. Summed over the polar modes, α is 5.17, and with a mean phonon of 56 meV the length √(ħ/2mω) is 5.1 Å. The polaron is bound by 312 meV, and its mass is 12. So heavy a carrier, with so short a length, may really be a small polaron, which this model doesn't describe. None of these numbers for the holes counts as a value, since the crystal would distort, and since in r²SCAN another valley at a point near k = (0.01, 0, −0.43), or a flat stretch of the band, lies within 0.05 eV of their edge, and the model leaves that out.", "The remaining notes are on the crystal's structure and ground state.", "Another structure of this formula, one from the Materials Project in space group P2 too but with its atoms arranged differently, lies 11 meV per atom below the crystal."]}, "run_times": {"this_property": ["r²SCAN DFPT Γ-point phonons, permittivity and Born charges with their ground state (17 atoms, 72 k-points, further k-points of its own for the field's response): 89 s on 16 vCPUs (Intel Xeon).", "r²SCAN single point with band energies, 2 runs (17 atoms, 48 k-points): 25 s (bands at 105 k-points) and 32 s (bands at 196 k-points) on 16 vCPUs (Intel Xeon).", "r²SCAN single point with band energies, 3 runs (17 atoms, 48 k-points): from 27 s (bands at 16 k-points) to 32 s (bands at 20 k-points) on 4 vCPUs (Intel Xeon), summing to 88 s.", "Together these used 45 vCPU-minutes."]}}